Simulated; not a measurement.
{"formula": "Rh2B", "space_group": "Pnma", "property": "surface energy and work function", "of": {"face": "(1 0 0)", "termination": "B, with Rh at 0.56 Å beneath it as cut"}, "method": {"name": "r²SCAN on a slab", "program": "dft", "known_error": "In our r²SCAN tests, work functions were 0.2 eV too low on average and up to 0.7 (37 faces of 16 crystals), and five elements' mean surface energies within 21% of measurement; compounds' are untested."}, "notes": ["The surface stress is rough: in our test on one face of a metal, it went from 0.8 to 1.9 N/m with the mesh and the thickness.", "The cut breaks 30.7 Rh–Rh (2.63 to 2.99 Å) and 23.0 Rh–B (2.08 to 2.48 Å) bonds per nm², for the two new faces together.", "The slab is bare and stoichiometric. A learned potential (PET-OMat) chose its cut and starting positions, from which r²SCAN relaxed it. A reconstruction may have been missed, and no other thickness was tried."], "caution": "The crystal's structure or ground state is in some doubt; see the notes after the results.", "structure": {"cell": {"a": 5.284, "b": 3.812, "c": 6.836}, "sites": [["Rh", "4c", 0.0017, 0.25, 0.1476], ["Rh", "4c", 0.1204, 0.25, 0.5989], ["B", "4c", 0.227, 0.25, 0.8979]], "relaxed_in": "r²SCAN", "starting_structure": "a calculated one from the Materials Project", "slab": {"atoms": 24, "thickness_A": 10.6, "surface_cell": {"a": 3.81, "b": 6.84, "gamma": 90.0}}}, "values": {"surface_energy_J_per_m2": 2.01, "work_function_eV": 5.08, "tensile_surface_stress_averaged_over_directions_N_per_m": 0.3, "outer_atoms_move_out_from_slab_middle_A": {"B": -0.47}}, "ground_state": {"method": "r²SCAN", "program": "dft", "energy_above_hull_meV_per_atom": 83, "magnetic_order": "none"}, "notes_on_the_results": {"notes": ["The remaining notes are on the crystal's structure and ground state.", "The crystal lies 83 meV per atom above another structure of this formula, one from our own calculations in space group P2_1/m."]}, "run_times": {"this_property": ["The learned potential PET-OMat, first guess at the structure, which DFT may not use (12 atoms): 12 s on 4 vCPUs (AMD EPYC).", "The learned potential PET-OMat, screening and relaxations of candidate slabs, 3 runs (at most 112 atoms): from 72 s (1 face) to 7.2 min (12 faces) on 16 vCPUs (AMD EPYC), summing to 9.8 min.", "r²SCAN relaxation in a fixed cell, 3 runs (cell with vacuum): from 24 s (24 atoms, 70 k-points, 6 steps) to 1.8 min (60 atoms, 24 k-points, 7 steps) on 16 vCPUs (AMD EPYC), summing to 2.7 min.", "r²SCAN single point, 6 runs: from 15 s (12 atoms, 1,560 k-points) to 1.7 min (60 atoms, 54 k-points, cell with vacuum) on 16 vCPUs (AMD EPYC), summing to 3.6 min.", "Together these used 4.3 vCPU-hours.", "These runs were for 3 cuts of its faces together."]}}